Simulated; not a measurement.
{"formula": "MnCoAs", "space_group": "Pnma", "property": "plasma frequency and Fermi velocity", "method": {"name": "r²SCAN", "program": "The DFT code and BoltzTraP2 26.3.1", "known_error": "In our tests on 28 metals, its plasma frequencies missed the measured ones by 13% in the median and were mostly too high, most of all in the magnets Fe and FeSn, at 1.7 and 2.6 times the measured."}, "notes": ["BoltzTraP2 interpolated the bands from 224 irreducible k-points. The sums over the Fermi surface are at 300 K, without spin–orbit coupling. The plasma frequency is Drude's, unscreened. All electrons are taken to have one mean free path λ, which isn't calculated. Correlations that make electrons heavier are left out.", "These are the figures of the magnetic order that is given, and can change much with that order.", "The remaining notes are on the crystal's structure and ground state.", "A real form can lie above another if it is made at high pressure or temperature. DFT can also misrank two forms, as r²SCAN puts rutile above anatase, and hcp Co above bcc.", "r²SCAN puts the magnetic metals Cr, Fe and Co too low in energy beside many of their compounds, so one that has been made can seem unstable, most of all where that element is among its competing phases.", "r²SCAN can give a metal moments that are too large, or that the real one lacks, and can choose the wrong order.", "r²SCAN's large moments on Mn made several metals' volumes over 5% too large in our tests."], "caution": "Some of these results are doubtful; see the notes after them.", "values": {"plasma_frequency_eV": 1.31, "rms_fermi_velocity_1e5_m_per_s": 1.89, "resistivity_times_mean_free_path_1e-16_ohm_m2": 60.8, "lowest_plasma_frequency_eV": 1.2, "highest_plasma_frequency_eV": 1.47, "resistivity_times_mean_free_path_along_best_axis_1e-16_ohm_m2": 50.1, "resistivity_times_mean_free_path_along_worst_axis_1e-16_ohm_m2": 72.7, "spin_polarisation_of_current_percent": 13}, "structure": {"cell": {"a": 6.278, "b": 3.668, "c": 6.921}, "sites": [["Mn", "4c", 0.0274, 0.25, 0.1745], ["Co", "4c", 0.1374, 0.25, 0.5628], ["As", "4c", 0.264, 0.25, 0.8757]], "relaxed_in": "r²SCAN", "starting_structure": "a calculated one from the Materials Project"}, "ground_state": {"method": "r²SCAN", "program": "dft", "energy_above_hull_meV_per_atom": 37, "magnetic_order": "ferrimagnetic"}, "notes_on_the_results": {"notes": ["The plasma frequency is 1.47 eV along b, 1.24 along a and 1.20 along c, with a root mean square of 1.31.", "The resistivity times λ is 50.1 × 10⁻¹⁶ Ω m² along b, 64.1 along a and 72.7 along c, with a harmonic mean of 60.8.", "The mean plasma frequency is 0.99 eV for the majority spin and 0.86 eV for the minority spin, which add in squares. In these sums the two spins have 0.11 and 0.13 states per eV and atom, with root-mean-square velocities of 2.11 and 1.68 × 10⁵ m/s. With one relaxation time, the current's spin polarisation is 13%, in favour of the majority spin.", "In this method it has few carriers, whose number rests on a slight overlap of the bands, so these figures are only rough.", "The remaining notes are on the crystal's structure and ground state.", "The crystal lies 37 meV per atom above another structure of this formula, one built by analogy in space group P4/nmm."]}, "run_times": {"this_property": ["r²SCAN single point with band energies, 3 runs (12 atoms, 588 k-points, spin-polarised): from 24 s (bands at 90 k-points) to 36 s (bands at 320 k-points) on 16 vCPUs (AMD EPYC), summing to 90 s.", "BoltzTraP2, band interpolation and Boltzmann transport, 2 runs (12 atoms, 14 bands): 5 s (90 irreducible k-points) and 7 s (224 irreducible k-points) on 4 vCPUs (Intel Xeon).", "Together these used 25 vCPU-minutes."]}}